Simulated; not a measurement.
{"formula": "Y3ONSe2", "space_group": "C2/m", "property": "effective masses", "method": {"name": "r²SCAN without spin–orbit coupling or phonons, as the bare bands' conductivity masses, averaged over each edge's carriers at 300 K", "program": "The DFT code and BoltzTraP2 26.3.1", "known_error": "In our tests against HSE06 with spin–orbit coupling, r²SCAN's mean masses were 8% off for the electrons of 12 semiconductors and 13% off for the holes of nine, which were mostly too light."}, "notes": ["A carrier's mass is the harmonic mean over directions.", "The distance to the next band is the least at one k-point, among the states within 0.1 eV of the edge.", "Coordinates of k are in the reciprocal axes of the conventional cell.", "The remaining notes are on the crystal's structure and ground state.", "The gap in r²SCAN is typically 20 to 30% too narrow, by our tests."], "caution": "Some of these results are doubtful; see the notes after them.", "values": {"electron_mass_mₑ": 1.1, "electron_masses_by_direction_mₑ": {"along b": 0.43, "at 10° from c": 3.1, "at 10° from the normal to the bc plane": 6.0}, "electron_density_of_states_mass_mₑ": 1.9, "effective_density_of_conduction_states_at_300_K_per_cm3": 6.4e+19, "conduction_bottom_at": "zone-boundary point k = (1, 0, 0)", "distance_to_the_next_conduction_band_eV": 0.08, "hole_mass_mₑ": 1.2, "hole_masses_by_direction_mₑ": {"at 14° from a": 0.79, "along b": 1.1, "at 14° from the normal to the ab plane": 3.5}, "hole_density_of_states_mass_mₑ": 1.7, "effective_density_of_valence_states_at_300_K_per_cm3": 5.7e+19, "valence_top_at": "zone-boundary point k = (0, 0, 0.5)", "distance_to_the_next_valence_band_eV": 0.0}, "structure": {"cell": {"a": 15.497, "b": 3.902, "c": 9.721, "beta": 98.17}, "sites": [["Y", "4i", 0.0478, 0, 0.2573], ["Y", "4i", 0.1939, 0, 0.6751], ["Y", "4i", 0.393, 0, 0.0564], ["O", "4i", 0.4622, 0, 0.8627], ["N", "4i", 0.0948, 0, 0.8103], ["Se", "4i", 0.2145, 0, 0.1495], ["Se", "4i", 0.3695, 0, 0.5301]], "relaxed_in": "r²SCAN", "starting_structure": "a calculated one, made by putting other elements into a structure from the Materials Project or the Crystallography Open Database and relaxing it with the learned potential PET-OMat"}, "ground_state": {"method": "r²SCAN", "program": "dft", "energy_above_hull_meV_per_atom": 2, "magnetic_order": "none"}, "notes_on_the_results": {"notes": ["HSE06 puts the valence top at zone-boundary point k = (1, 0, 0), so the holes' masses may differ from these.", "With spin–orbit coupling the valence top is at Γ, so the holes' masses may differ from these."]}, "run_times": {"this_property": ["r²SCAN single point with band energies, 5 runs (14 atoms, 36 k-points): from 10 s (bands at 64 k-points) to 21 s (bands at 320 k-points) on 16 vCPUs (AMD EPYC), summing to 86 s.", "r²SCAN single point with band energies (14 atoms, 36 k-points, bands at 29 k-points): 14 s on 4 vCPUs (AMD EPYC).", "BoltzTraP2, band interpolation and Boltzmann transport (14 atoms, 6 bands, 594 irreducible k-points): 49 s on 4 vCPUs (AMD EPYC).", "Together these used 27 vCPU-minutes."]}}